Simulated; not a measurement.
{"material": "amorphous Si₆₄N₃₆ at 2.738 g/cm³", "family": "covalent amorphous films", "design": {"base": "Si", "second": "N", "second_percent": 36, "third": null, "third_percent": 0, "fourth": null, "fourth_percent": 0, "packing": 102}, "nominal_atomic_percent": {"N": 36.0, "Si": 64.0}, "method": "One cell of this glass, which learned potentials quenched from the melt and DFT then relaxed. One cell's values scatter about the glass's. Springs hindered gas molecules from forming while it was hot, and where there is Si they also hinder any O from bonding to C or H. The density is an input. So fast a quench leaves far more dangling bonds than a real film has, and the composition may really crystallise or unmix. VASP then calculated the cells in r²SCAN+rVV10 at one k-point, without spin. A cell counts as relaxed if no force is over 0.15 eV/Å. A learned potential proposes how the ions follow a strain or a field, and directions in which it slides are pinned. That can leave one cell's modulus a fifth too high. The moduli are Voigt's averages, an upper bound. Neighbours are counted within 0.4 Å of the sum of their covalent radii but not across four-membered rings, and their means are over the atoms other than hydrogen. The mean bond length averages each kind of bond's median, and leaves out bonds to hydrogen. The formation energy is from the elements' crystals and molecules, whose runs had their own cutoff and k-meshes, with no correction. The electrons' responses are plain r²SCAN's. The spectrum is of independent electrons on a finer mesh, with the empty bands raised by HSE06's shift. The index is at 633 nm, from ε∞ in a finite field, with that spectrum's dispersion. A defect's absorption can pull a cell's index below √ε∞.", "check_against_measurements": {"summary": "Against measurements on deposited films, at their measured densities, this method's mean error, and its root-mean-square error in a change, were: Young's modulus 15% high and 31% (9 cases, and 4 with no value); index 31% high and 76% (10 cases, and 7 with no value); dielectric constant κ 4% low and 23% (13 cases, and 1 with no value). Over amorphous materials of all sorts, they were 1% high and 2% for 50 bond lengths, and 1% high and 13% for 53 coordination numbers. The index did no better than predicting no change. No formation energy or thermal conductivity was compared.", "properties": {"Young's modulus": {"bar": "missed, with an error in a change of 31%, against a bar of 22% and 143% for predicting no change", "least_change_taken_as_resolved": "37%"}, "dielectric constant κ": {"bar": "missed, with an error in a change of 23%, against a bar of 15% and 40% for predicting no change", "least_change_taken_as_resolved": "27%"}, "mean bond length": {"bar": "missed, with an error in a change of 2.7% among films, against a bar of 2% and 22% for predicting no change", "least_change_taken_as_resolved": "4%"}, "mean coordination number": {"bar": "missed, with an error in a change of 13% (15% among films), against a bar of 10% and 69% for predicting no change", "least_change_taken_as_resolved": "17%"}}, "failed": {"refractive index": "an error in a change of 76%, against a bar of 3.5% and 18% for predicting no change"}}, "atoms_in_the_cell": {"N": 36, "Si": 64}, "density_g_per_cm3": 2.738, "youngs_modulus_gpa": 176.606, "mean_coordination": 3.66, "mean_bond_length_angstrom": 1.998, "formation_energy_ev_per_atom": -0.514, "pressure_gpa": -0.32, "bulk_modulus_gpa": 120.908, "shear_modulus_gpa": 70.274, "hse06_gap_between_levels_at_gamma_ev": 0.337, "failures": ["It gave no response to a field. Its ε∞ was very uneven or far too large, as a level in the gap can make it, and is left out."], "structure_from_the_learned_potential": {"cubic_cell_side_angstrom": 11.176, "positions_angstrom": {"N": [[3.162, 7.218, 3.745], [8.949, 1.769, 4.757], [0.953, 6.816, 5.479], [6.299, 1.707, 5.405], [10.657, 10.451, 6.739], [2.231, 9.267, 5.417], [6.91, 9.95, 1.343], [5.152, 9.955, 10.395], [10.489, 9.385, 4.255], [1.604, 9.301, 2.7], [5.179, 0.205, 3.091], [8.311, 1.317, 7.538], [7.581, 6.499, 5.074], [10.949, 1.992, 6.693], [3.948, 9.508, 7.893], [2.21, 0.406, 6.893], [7.946, 6.305, 7.902], [5.383, 7.088, 8.892], [0.714, 8.263, 7.856], [5.721, 0.616, 8.308], [4.845, 10.55, 5.655], [2.37, 7.106, 1.039], [6.413, 8.411, 6.754], [7.626, 8.478, 9.963], [10.718, 6.074, 7.868], [0.953, 0.381, 4.531], [2.582, 1.235, 2.399], [9.296, 4.361, 6.163], [6.297, 8.882, 3.941], [4.308, 9.023, 1.799], [3.58, 1.049, 9.476], [3.538, 1.743, 4.891], [7.772, 11.165, 10.108], [7.901, 10.454, 5.59], [3.808, 7.055, 6.492], [9.382, 8.106, 6.385]], "Si": [[4.183, 0.91, 1.809], [7.841, 1.004, 5.858], [10.946, 9.635, 8.307], [0.677, 9.947, 1.332], [2.095, 1.59, 10.254], [4.53, 10.744, 9.02], [4.865, 8.026, 7.543], [7.5, 2.681, 1.589], [9.469, 8.723, 2.945], [6.171, 3.474, 5.627], [2.175, 4.038, 6.791], [8.871, 1.427, 2.995], [5.881, 3.923, 8.039], [10.103, 2.902, 5.459], [1.849, 3.971, 10.702], [6.323, 9.609, 5.52], [5.033, 4.349, 3.733], [1.027, 9.847, 4.212], [0.589, 0.521, 6.234], [7.087, 6.963, 9.31], [9.526, 9.679, 5.684], [3.084, 1.917, 6.589], [10.777, 3.968, 0.105], [8.024, 4.806, 5.021], [8.3, 4.608, 2.664], [2.852, 5.428, 1.171], [0.778, 6.83, 8.903], [10.962, 7.324, 6.696], [5.063, 5.037, 0.482], [0.412, 3.387, 3.793], [4.153, 5.277, 6.468], [2.892, 8.182, 2.355], [4.593, 1.976, 8.295], [9.517, 3.5, 9.439], [3.26, 10.225, 6.443], [5.215, 3.014, 1.721], [9.296, 5.122, 7.789], [6.82, 9.841, 10.758], [7.806, 7.35, 6.562], [1.149, 7.66, 11.104], [3.938, 10.109, 0.461], [3.036, 5.471, 3.519], [6.341, 5.854, 2.405], [2.408, 5.198, 8.803], [9.351, 11.012, 10.97], [10.728, 2.412, 1.849], [2.561, 7.591, 5.333], [4.978, 0.801, 4.695], [7.399, 5.301, 10.898], [7.463, 3.005, 10.357], [0.1, 0.389, 9.631], [8.501, 10.548, 1.931], [2.055, 1.639, 3.959], [4.69, 5.522, 9.249], [5.673, 9.763, 2.588], [1.268, 5.152, 4.976], [7.242, 1.069, 8.903], [9.42, 5.658, 0.932], [9.954, 1.687, 8.086], [9.373, 8.842, 10.126], [10.246, 7.836, 0.903], [7.398, 7.537, 3.628], [1.875, 9.786, 10.505], [1.337, 1.022, 1.23]]}}, "structure_relaxed_by_dft": {"cubic_cell_side_angstrom": 11.176, "positions_angstrom": {"N": [[3.191, 7.223, 3.76], [8.953, 1.762, 4.726], [0.951, 6.807, 5.462], [6.303, 1.719, 5.414], [10.647, 10.438, 6.711], [2.239, 9.271, 5.411], [6.927, 9.982, 1.342], [5.175, 9.965, 10.394], [10.487, 9.371, 4.228], [1.615, 9.301, 2.695], [5.197, 0.219, 3.103], [8.308, 1.342, 7.519], [7.58, 6.503, 5.068], [10.941, 1.999, 6.663], [3.955, 9.518, 7.884], [2.2, 0.409, 6.882], [7.931, 6.292, 7.887], [5.366, 7.093, 8.906], [0.71, 8.266, 7.833], [5.704, 0.64, 8.315], [4.844, 10.57, 5.657], [2.394, 7.103, 1.068], [6.395, 8.404, 6.748], [7.62, 8.453, 9.968], [10.704, 6.084, 7.845], [0.949, 0.381, 4.522], [2.6, 1.205, 2.392], [9.307, 4.362, 6.133], [6.318, 8.904, 3.956], [4.347, 9.023, 1.822], [3.564, 1.065, 9.469], [3.524, 1.76, 4.887], [7.786, 11.167, 10.082], [7.9, 10.46, 5.596], [3.771, 7.044, 6.532], [9.369, 8.106, 6.359]], "Si": [[4.213, 0.921, 1.817], [7.848, 1.008, 5.848], [10.931, 9.632, 8.285], [0.642, 9.964, 1.341], [2.062, 1.545, 10.255], [4.514, 10.748, 9.034], [4.857, 8.039, 7.552], [7.533, 2.665, 1.581], [9.482, 8.705, 2.915], [6.211, 3.478, 5.576], [1.957, 3.971, 6.872], [8.915, 1.398, 2.968], [5.753, 3.975, 7.956], [10.1, 2.906, 5.426], [1.905, 3.923, 10.782], [6.319, 9.626, 5.533], [5.053, 4.301, 3.718], [1.028, 9.841, 4.202], [0.575, 0.515, 6.224], [7.08, 6.942, 9.305], [9.515, 9.677, 5.651], [3.063, 1.924, 6.58], [10.808, 3.978, 0.08], [8.043, 4.811, 4.976], [8.296, 4.625, 2.626], [2.873, 5.429, 1.209], [0.705, 6.866, 8.927], [10.952, 7.33, 6.667], [5.093, 5.056, 0.545], [0.428, 3.393, 3.777], [3.892, 5.301, 6.85], [2.919, 8.196, 2.365], [4.566, 1.98, 8.288], [9.542, 3.519, 9.416], [3.263, 10.236, 6.436], [5.249, 3.008, 1.728], [9.294, 5.123, 7.766], [6.84, 9.84, 10.754], [7.795, 7.348, 6.553], [1.194, 7.698, 11.134], [3.987, 10.106, 0.485], [3.092, 5.475, 3.547], [6.332, 5.87, 2.435], [2.339, 5.189, 8.868], [9.376, 10.973, 10.918], [10.767, 2.42, 1.834], [2.555, 7.592, 5.333], [4.979, 0.822, 4.7], [7.402, 5.253, 10.85], [7.514, 2.977, 10.38], [0.086, 0.366, 9.56], [8.549, 10.533, 1.89], [2.051, 1.629, 3.939], [4.691, 5.531, 9.319], [5.707, 9.781, 2.6], [1.289, 5.146, 4.971], [7.241, 1.086, 8.889], [9.435, 5.646, 0.892], [9.957, 1.708, 8.082], [9.378, 8.775, 10.104], [10.268, 7.806, 0.908], [7.407, 7.554, 3.635], [1.952, 9.819, 10.564], [1.336, 1.001, 1.228]]}}, "run_times": ["melt and quenches on learned NEPs in LAMMPS, and an anneal on PET-MAD-S 1.6, 6 runs (100 atoms): 2,907 to 4,943 s each on 4 vCPUs (AMD EPYC, Intel Xeon).", "r²SCAN+rVV10 relaxation in VASP, 6 runs (100 atoms): 322 to 1,342 s each on 16 vCPUs (AMD EPYC, Intel Xeon).", "r²SCAN response to a field in VASP, 4 runs (100 atoms): 1,387 to 5,710 s each on 16 vCPUs (AMD EPYC, Intel Xeon).", "r²SCAN+rVV10 force constants in VASP, 4 runs (100 atoms): 478 to 1,038 s each on 16 vCPUs (AMD EPYC).", "r²SCAN+rVV10 elastic constants in VASP, 6 runs (100 atoms): 692 to 1,245 s each on 16 vCPUs (AMD EPYC).", "HSE06 levels in VASP, 4 runs (100 atoms): 97 to 225 s each on 16 vCPUs (AMD EPYC, Intel Xeon).", "r²SCAN optical spectrum in VASP, 4 runs (100 atoms): 484 to 683 s each on 16 vCPUs (AMD EPYC)."]}